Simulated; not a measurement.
{"formula": "Fe2SiO4", "space_group": "Pnma", "property": "relaxed structure and ground state", "method": {"name": "r²SCAN", "program": "VASP 6.6.1", "in_general": "The crystal is relaxed with density functional theory in VASP, a plane-wave PAW code, using r²SCAN, a meta-GGA functional, with spin. DFT starts from a learned potential's guess (PET-MAD or PET-OMat) where that lies near the starting structure, and from the starting structure too where the guess goes far. A few collinear magnetic orders are tried wherever a moment survives, and the relaxation keeps the starting symmetry unless such an order lowers it. All this is at 0 K, for perfectly ordered crystals, without zero-point energy, spin–orbit coupling, a Hubbard U or long-range dispersion forces. VASP gives the energies, forces and stresses, and our own optimiser moves the atoms and the cell, with the stress corrected for the finite cutoff."}, "values": {"volume_Å3_per_atom": 10.86, "density_g_per_cm3": 4.45, "formation_energy_eV_per_atom": -2.015, "cohesive_energy_eV_per_atom": 5.62, "band_gap_eV": 0.44, "least_direct_gap_eV": 0.5, "magnetic_order": "antiferromagnetic", "net_spin_moment_μB_per_formula_unit": 0.0, "largest_atomic_spin_moment_μB": 3.42}, "structure": {"cell": {"a": 10.423, "b": 6.054, "c": 4.82}, "sites": [["Fe", "4a", 0, 0, 0], ["Fe", "4c", 0.2199, 0.25, 0.4854], ["Si", "4c", 0.4021, 0.25, 0.9324], ["O", "4c", 0.0468, 0.25, 0.7081], ["O", "4c", 0.4093, 0.25, 0.27], ["O", "8d", 0.1668, 0.5346, 0.2918]], "relaxed_in": "r²SCAN", "starting_structure": "a measured one from the Crystallography Open Database", "before_relaxation": {"space_group": "Pnma", "cell": {"a": 10.471, "b": 6.086, "c": 4.818}, "sites": [["Fe", "4a", 0, 0, 0], ["Fe", "4c", 0.22, 0.25, 0.4853], ["Si", "4c", 0.4025, 0.25, 0.9292], ["O", "4c", 0.0471, 0.25, 0.7076], ["O", "4c", 0.4072, 0.25, 0.2687], ["O", "8d", 0.1637, 0.5383, 0.2884]]}}, "measured": ["Measured at 293 K: a = 10.471 Å, b = 6.086 Å and c = 4.818 Å (Smyth, American Mineralogist 60, 1092, 1975; COD 9000469). The relaxed volume is 0.9% smaller. In the measured cell, the relaxed fractional coordinates put every atom within 0.05 Å of its measured place."], "notes_on_the_results": {"notes": ["Relaxed Fe₂SiO₄: space group Pnma, 28 atoms in the primitive cell, 10.86 Å³ per atom, 4.45 g/cm³", "Neighbours: Fe1 has 6 O (2 at 2.10, 2 at 2.12 and 2 at 2.25 Å) [FeO₆ octahedron, angles 72 to 108°]. Fe2 has 6 O at 2.04 to 2.30 Å [FeO₆ octahedron, uneven bonds, angles 69 to 116°]. Si has 4 O (1 at 1.63, 2 at 1.64 and 1 at 1.65 Å) [SiO₄ tetrahedron, angles 103 to 116°]. O1 has 1 Si at 1.65 Å and 3 Fe (1 at 2.10 and 2 at 2.12 Å). O2 has 1 Si at 1.63 Å and 3 Fe (2 at 2.10 and 1 at 2.23 Å). O3 has 1 Si at 1.64 Å and 3 Fe (1 at 2.04, 1 at 2.25 and 1 at 2.30 Å). The shortest Fe–Si distance is 2.77 Å, Fe–Fe 3.03 Å and Si–Si 3.71 Å.", "Formation energy: −2.015 eV per atom, from ferromagnetic bcc Fe (space group Im-3m), Si (space group Fd-3m) and O₂ molecules.", "Magnetism: antiferromagnetic, with no net moment. Spins are parallel out to 3.29 Å, and opposed in all of the Fe1–Fe2 pairs at 3.61 Å and in all at 3.70 Å. The spins form alternating (001) layers, 2.4 Å apart. The moments within atomic spheres, whose radii are about 0.4 of each atom's shortest bond and so grow with it, are Fe1 ±3.42, Fe2 ±3.39, O1 ±0.04, O2 ±0.11 μB.", "This is the lowest state found from 32 collinear starts. On the structure relaxed from parallel spins, rougher runs with fewer k-points give the states these energies in meV per Fe, by the share of pairs that are opposed: this order (none of Fe1–Fe1 at 3.04 Å, all of Fe1–Fe2 at 3.61 Å and all of Fe1–Fe1 at 5.76 Å), −23; half of Fe1–Fe1 at 3.04 Å, 3/4 of Fe1–Fe2 at 3.61 Å and half of Fe1–Fe1 at 5.76 Å, −19.4; all of Fe1–Fe1 at 3.04 Å, half of Fe1–Fe2 at 3.61 Å and none of Fe1–Fe1 at 5.76 Å, −17.4; parallel, 0. With each relaxed and with the full k-points, this state lies 24 meV per Fe below parallel spins. The list leaves out further states, from −16.7 up.", "Band gap (r²SCAN): 0.44 eV, indirect, from the zone-boundary point k = (0, 0, 0.5) to the zone-boundary point k = (0.5, 0, 0). The least direct gap is 0.50 eV, at Γ. Here k is in the reciprocal axes of the conventional cell."]}, "run_times": {"this_calculation": ["The learned potential PET-OMat, first guess at the structure, which DFT may not use (28 atoms): 15 s on 4 vCPUs (AMD EPYC).", "VASP, r²SCAN single point, 6 runs (28 atoms, light settings): from 25 min (36 k-points) to 40 min (32 k-points, spin-polarised) on 4 vCPUs (AMD EPYC), summing to 3.1 h.", "VASP, r²SCAN single point, 32 runs (spin-polarised): from 6.2 min (28 atoms, 36 k-points, light settings) to 34 min (28 atoms, 72 k-points) on 16 vCPUs, summing to 6.9 h.", "The learned potential PET-OMat, finite-difference Hessian to precondition DFT's relaxation, 3 runs (28 atoms): 6 to 13 s each on 4 vCPUs (AMD EPYC), summing to 29 s.", "VASP, r²SCAN relaxation, 2 runs (28 atoms, 36 k-points, spin-polarised): 15 min (2 steps) and 34 min (3 steps) on 16 vCPUs (AMD EPYC).", "VASP, r²SCAN relaxation (28 atoms, 36 k-points, spin-polarised, 3 steps): 30 min on 32 vCPUs (AMD EPYC).", "VASP, r²SCAN single point with band energies (28 atoms, 90 k-points, bands at 184 k-points, spin-polarised): 63 min on 32 vCPUs (AMD EPYC).", "Together these used 185 vCPU-hours."]}}